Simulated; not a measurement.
{"formula": "Y2RuSi2", "space_group": "C2/m", "property": "magnetic ground state among collinear orders", "method": {"name": "r²SCAN", "program": "dft", "known_error": "On metals with no moment on V to Ni or in an f shell in our tests, it told rightly whether a magnet has a net moment or is an antiferromagnet in 4 of 7, gave moments to 7 of 18 that have no magnetic order, and made weak magnets' moments several times too large. Its competing phases and elements may have used any of our builds. Put on one zero, their energies agreed within 0.13 meV per atom in nine of ten, but about one magnetic run in fifty ended in another state."}, "notes": ["The moments are spins alone, and a site's is that within a sphere whose radius is about 0.4 of its atom's shortest bond.", "A label such as Y2 counts that element's sites, in the structure's order.", "The polarisation is averaged over about 0.1 eV."], "caution": "Some of these results are doubtful; see the notes after them.", "structure": {"cell": {"a": 10.661, "b": 4.212, "c": 10.07, "beta": 119.02}, "sites": [["Y", "4i", 0.0044, 0, 0.1761], ["Y", "4i", 0.1865, 0, 0.6073], ["Ru", "4i", 0.2708, 0, 0.1246], ["Si", "4i", 0.3503, 0, 0.9369], ["Si", "4i", 0.4981, 0, 0.6242]], "relaxed_in": "r²SCAN", "starting_structure": "a calculated one, made by putting other elements into a structure from the Materials Project or the Crystallography Open Database and relaxing it with the learned potential PET-OMat"}, "values": {"magnetic_order": "ferromagnetic", "kind_of_order_is_decided_in_this_method": true, "net_moment_μB_per_formula_unit": 0.27, "magnetisation_T": 0.032, "site_moments_μB": {"Y2": 0.09}, "spin_polarisation_at_fermi_level_percent": 45, "list_of_orders": [{"order": "parallel spins", "energy_meV_per_magnetic_atom": 0}, {"order": "no moments", "energy_meV_per_magnetic_atom": 8.4}]}, "ground_state": {"method": "r²SCAN", "program": "dft", "energy_above_hull_meV_per_atom": 0}, "notes_on_the_results": {"notes": ["By their coarse meshes of k-points, the list's energies can be several meV off.", "DFT often gives a metal weak moments that the real one lacks, so this one's may not be real.", "This is the lowest state found from seven collinear starts. The list's distances and energies, per magnetic atom, are from rougher runs with fewer k-points, on the structure relaxed from parallel spins. With the two compared states relaxed and with the full k-points, the best other state lies 5.8 meV per magnetic atom higher. The atoms that count as magnetic here are half of the Y."]}}